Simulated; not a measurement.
{"formula": "BiF3", "space_group": "Pnma", "property": "effective masses", "method": {"name": "r²SCAN without spin–orbit coupling or phonons, as the bare bands' conductivity masses, averaged over each edge's carriers at 300 K", "program": "The DFT code and BoltzTraP2 26.3.1"}, "notes": ["A carrier's mass is the harmonic mean over directions.", "The distance to the next band is the least at one k-point, among the states within 0.1 eV of the edge.", "Spin–orbit coupling on its heavy atoms can change the masses markedly.", "Spin–orbit coupling splits a degenerate valence top, and can make the holes' density-of-states mass lighter.", "Coordinates of k are in the reciprocal axes of the conventional cell.", "The remaining notes are on the crystal's structure and ground state.", "A crystal with this formula and space group has been made, but this one began from another, predicted structure, and needn't have the same arrangement of atoms.", "Without spin–orbit coupling, the gap in r²SCAN of a compound of Pb, Bi or Po can be far wider than the real one, as it is in PbTe and Bi₂Te₃.", "With spin–orbit coupling a gap in r²SCAN is usually too narrow, so it needn't be nearer the real one than the gap without."], "caution": "Some of these results are doubtful; see the notes after them.", "structure": {"cell": {"a": 7.277, "b": 4.09, "c": 7.132}, "sites": [["Bi", "4c", 0.2239, 0.25, 0.1049], ["F", "4c", 0.0589, 0.25, 0.3695], ["F", "4c", 0.2084, 0.25, 0.7607], ["F", "4c", 0.4058, 0.25, 0.4685]], "relaxed_in": "r²SCAN", "starting_structure": "a calculated one from the Open Quantum Materials Database"}, "values": {"electron_mass_mₑ": 1.8, "electron_masses_by_direction_mₑ": {"along c": 1.5, "along a": 1.7, "along b": 2.5}, "electron_density_of_states_mass_mₑ": 5.2, "effective_density_of_conduction_states_at_300_K_per_cm3": 2.9e+20, "conduction_bottom_at": "near k = (0.5, 0.48, 0.5)", "distance_to_the_next_conduction_band_eV": 0.0, "hole_mass_mₑ": 3.3, "hole_masses_by_direction_mₑ": {"along b": 1.9, "along a": 3.9, "along c": 8.3}, "hole_density_of_states_mass_mₑ": 5.9, "effective_density_of_valence_states_at_300_K_per_cm3": 3.6e+20, "valence_top_at": "zone-boundary point k = (0, 0.5, 0)", "distance_to_the_next_valence_band_eV": 0.0}, "ground_state": {"method": "r²SCAN", "program": "dft", "energy_above_hull_meV_per_atom": 21, "magnetic_order": "none"}, "notes_on_the_results": {"notes": ["Two bands meet at the conduction bottom, to within 5 meV.", "Two bands meet at the valence top, to within 5 meV.", "The remaining notes are on the crystal's structure and ground state.", "The crystal lies 21 meV per atom above another structure of this formula, in space group Pnma too but with its atoms arranged differently."], "on_the_method": {"known_error": "We have no test on bands as narrow as its holes', whose masses depend strongly on the functional, and whose real carriers often hop as small polarons."}}, "run_times": {"this_property": ["r²SCAN single point with band energies, 2 runs (16 atoms, 54 k-points): 6 s (bands at 1 k-point) and 12 s (bands at 52 k-points) on 4 vCPUs (AMD EPYC).", "r²SCAN single point with band energies, 5 runs (16 atoms, 54 k-points): from 10 s (bands at 274 k-points) to 14 s (bands at 320 k-points) on 16 vCPUs (AMD EPYC), summing to 57 s.", "BoltzTraP2, band interpolation and Boltzmann transport (16 atoms, 8 bands, 685 irreducible k-points): 27 s on 4 vCPUs (AMD EPYC).", "Together these used 18 vCPU-minutes."]}}